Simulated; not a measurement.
{"formula": "NH4Au(SCN)2", "space_group": "C2/c", "property": "electric field gradients and quadrupole couplings", "method": {"name": "r²SCAN+rVV10", "program": "dft", "known_error": "These runs use's own PAW data, which differ from the ground state's."}, "notes": ["The gradients are for atoms at rest. Vzz is the tensor's principal value of largest size. A coupling is the size of eQVzz/h, for the isotope's tabulated quadrupole moment Q (Stone, IAEA, INDC(NDS)-0833, 2021). A site's number counts its element's sites in the structure's order.", "Spin–orbit coupling is left out, which can move the gradients at and beside Au. In our tests it moved some heavy elements' by next to nothing, and Bi's in Bi₂Se₃ by over half.", "Our tests had no ²H, and no ¹⁴N in a molecule. Where water or a CH₃, NH₃ or NH₄ group turns, a measured coupling is an average, and can be far smaller.", "The remaining notes are on the crystal's structure and ground state.", "In a crystal of molecules, the gap in r²SCAN+rVV10 was typically 35 to 45% narrower than by G₀W₀ in our tests.", "With spin–orbit coupling a gap in r²SCAN+rVV10 is usually too narrow, so it needn't be nearer the real one than the gap without."], "values": {"sites": {"Au1": {"Vzz_1e21_V_per_m2": -44.9, "asymmetry": 0.08, "Vzz_axis": "along c (towards a neighbouring S)", "isotope": "197Au", "quadrupole_coupling_size_MHz": 594, "highest_NQR_line_MHz": 297}, "Au2": {"Vzz_1e21_V_per_m2": -44.3, "asymmetry": 0.33, "Vzz_axis": "towards a neighbouring S", "isotope": "197Au", "quadrupole_coupling_size_MHz": 586, "highest_NQR_line_MHz": 298}, "C1": {"Vzz_1e21_V_per_m2": -3.68, "asymmetry": 0.08}, "C2": {"Vzz_1e21_V_per_m2": -3.41, "asymmetry": 0.07}, "N1": {"Vzz_1e21_V_per_m2": -5.53, "asymmetry": 0.46, "isotope": "14N", "quadrupole_coupling_size_MHz": 2.73, "highest_NQR_line_MHz": 2.36}, "N2": {"Vzz_1e21_V_per_m2": 0.84, "asymmetry": 0.36, "isotope": "14N", "quadrupole_coupling_size_MHz": 0.413, "highest_NQR_line_MHz": 0.346}, "N3": {"Vzz_1e21_V_per_m2": -6.03, "asymmetry": 0.24, "isotope": "14N", "quadrupole_coupling_size_MHz": 2.98, "highest_NQR_line_MHz": 2.42}, "H1": {"Vzz_1e21_V_per_m2": 2.73, "asymmetry": 0.04, "isotope": "2H", "quadrupole_coupling_size_MHz": 0.189, "highest_NQR_line_MHz": 0.143}, "H2": {"Vzz_1e21_V_per_m2": 2.64, "asymmetry": 0.01, "isotope": "2H", "quadrupole_coupling_size_MHz": 0.182, "highest_NQR_line_MHz": 0.137}, "H3": {"Vzz_1e21_V_per_m2": 3.04, "asymmetry": 0.01, "isotope": "2H", "quadrupole_coupling_size_MHz": 0.21, "highest_NQR_line_MHz": 0.158}, "H4": {"Vzz_1e21_V_per_m2": 2.73, "asymmetry": 0.03, "isotope": "2H", "quadrupole_coupling_size_MHz": 0.189, "highest_NQR_line_MHz": 0.143}, "S1": {"Vzz_1e21_V_per_m2": 20.6, "asymmetry": 0.68, "isotope": "33S", "quadrupole_coupling_size_MHz": 34.6, "highest_NQR_line_MHz": 18.6}, "S2": {"Vzz_1e21_V_per_m2": 20.7, "asymmetry": 0.68, "isotope": "33S", "quadrupole_coupling_size_MHz": 34.7, "highest_NQR_line_MHz": 18.7}}}, "structure": {"cell": {"a": 12.832, "b": 6.212, "c": 17.639, "beta": 110.49}, "sites": [["Au", "4e", 0, 0.1783, 0.25], ["Au", "4e", 0, 0.6768, 0.25], ["C", "8f", 0.0128, 0.0479, 0.9123], ["C", "8f", 0.2317, 0.4511, 0.8636], ["N", "8f", 0.0135, 0.2246, 0.9355], ["N", "8f", 0.1712, 0.496, 0.5538], ["N", "8f", 0.235, 0.0395, 0.5741], ["H", "8f", 0.1204, 0.3733, 0.5594], ["H", "8f", 0.1213, 0.3799, 0.022], ["H", "8f", 0.2206, 0.4535, 0.1102], ["H", "8f", 0.2187, 0.4444, 0.5209], ["S", "8f", 0.0121, 0.2049, 0.3835], ["S", "8f", 0.1899, 0.3128, 0.7775]], "relaxed_in": "r²SCAN+rVV10", "starting_structure": "a measured one from the Crystallography Open Database"}, "ground_state": {"method": "r²SCAN+rVV10", "program": "dft", "energy_above_hull_meV_per_atom": 158, "magnetic_order": "none"}, "notes_on_the_results": {"notes": ["By Löwdin's projections in the DFT code, Au1's d orbitals hold 9.70 electrons, and dxy + dx²−y² − (dxz + dyz)/2 − dz² is +0.24, with z along the axis of Vzz; Au2's d orbitals hold 9.69 electrons, and dxy + dx²−y² − (dxz + dyz)/2 − dz² is +0.24, with z along the axis of Vzz. These counts move charge from anions to cations, so they compare only between sites with like neighbours, and to about 0.03 electron. A positive imbalance makes Vzz more positive, but uneven p orbitals, which aren't counted, often outweigh it.", "The gradient at Au1 and Au2 is less sure than the known error says. Those of linear gold(I) were 11 to 38% too small, and those of square-planar gold(III) up to 1.9 mm/s off, most of all where the measured one is near zero."]}, "run_times": {"this_property": ["r²SCAN+rVV10 single point with electric field gradients (48 atoms, 72 k-points): 2.0 min on 4 vCPUs (Intel Xeon).", "r²SCAN+rVV10 single point (48 atoms, 72 k-points): 36 s on 16 vCPUs (Intel Xeon).", "Together these used 18 vCPU-minutes."]}}